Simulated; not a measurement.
{"formula": "RaAsF", "space_group": "Cmcm", "property": "optical response and colour of a metal", "method": {"name": "r²SCAN+rVV10", "program": "dft", "known_error": "In our tests on 21 metals, its reflectance near 633 nm missed the measured one by 4 percentage points in the median, but by 19 to 28 in copper, TiN and AuAl₂, and in an earlier test by 38 in VN."}, "notes": ["The spectrum is that of independent particles, without local fields or spin–orbit coupling. The free electrons' damping isn't calculated, but taken as 0.1 eV. The transitions between bands are smeared by 0.1 eV, and their lifetimes, which would smooth peaks and dips, are left out.", "A reflectance is a flat surface's at normal incidence, and the colour is that of its mirror reflection in daylight. They and ε are means over polarisations. The film is free-standing and has that mean ε, and the sunlight is AM1.5G. The sphere is far smaller than the wavelength, and a value for a range is a mean over photon energy. The dip is the lowest clear local minimum from 390 to 750 nm, and its place is only rough.", "The lowest plasmon is taken as the first energy at which ε₁ rises through zero with an ε₂ under 2, or under 5 if that zero is sharp. The strongest peak of energy loss can lie far higher.", "The remaining notes are on the crystal's structure and ground state.", "Nearly all the compounds of Ra from which the hull is built are copies of like elements' compounds, so a missing competing phase is likelier than usual."], "structure": {"cell": {"a": 4.662, "b": 15.078, "c": 4.313}, "sites": [["Ra", "4c", 0, 0.1483, 0.25], ["As", "4c", 0, 0.4569, 0.25], ["F", "4c", 0, 0.7428, 0.25]], "relaxed_in": "r²SCAN+rVV10", "starting_structure": "a guess, made by putting other elements into another crystal's structure, with its cell estimated from like compounds, by learned potentials and a fit to DFT's volumes"}, "values": {"unscreened_plasma_energy_of_free_electrons_eV": 3.41, "least_unscreened_plasma_energy_over_polarisations_eV": 0.18, "polarisation_of_plasmon_and_onset": "along c", "lowest_plasmon_eV": 2.2, "interband_onset_eV": null, "width_of_clear_window_above_plasmon_eV": 0.77, "reflectance_percent": {"450 nm": 15, "550 nm": 11, "633 nm": 36, "650 nm": 37}, "permittivity_at_633_nm": {"ε1": 2.3, "ε2": 0.37}, "dip_in_reflectance": {"wavelength_nm": 540, "reflectance_percent": 10}, "interband_ε2": {"0.5 eV": 2.9, "0.75 eV": 0.86, "1 eV": 0.37, "1.25 eV": 0.26, "1.5 eV": 0.27, "2 eV": 0.22, "3 eV": 1.1, "5 eV": 6.0}, "colour_CIELAB": {"L*": 50, "a*": 30, "b*": 7, "C*": 30}, "sunlight_absorbed_by_an_opaque_piece_percent": 66, "daylight_through_a_10_nm_film_percent": 94, "width_of_hyperbolic_range_eV": 1.84, "absorption_of_a_small_sphere_in_water_um2_per_um3": {"400 to 700 nm": 12, "700 to 1350 nm": 4.1}, "mean_interband_ε2_from_800_to_2500_nm": 0.68}, "ground_state": {"method": "r²SCAN+rVV10", "program": "dft", "energy_above_hull_meV_per_atom": 0, "magnetic_order": "none"}, "notes_on_the_results": {"notes": ["The free electrons' plasma energy is 3.41 eV (2.1 along a, 0.2 along b and 5.5 along c). The plasmon is given for light polarised along c, where the crystal conducts best. With the transitions between bands, the lowest plasmon lies at 2.20 eV, where that polarisation's ε₁ rises through zero and ε₂, with the free electrons' part, is 0.40. By axis, the lowest plasmons are: 1.05 eV along a, none under 8 eV along b and 2.20 eV along c.", "Up to 8 eV, the mean ε₂ of the transitions between bands has a local peak of 7.2 at 5.2 eV. For light polarised along c, the ε₂ of the transitions between bands is already over 1 at 0.3 eV, the lowest energy that is looked at, so no onset is given. But it falls under 1 higher up. Counting only energies below 5 eV, it stays there longest from 0.93 eV, and that stretch ends at 2.97 eV. It stays under 1 from the plasmon up to 2.97 eV, which is a clear window of 0.77 eV.", "At 633 nm, by axis, ε is 3.6 + 0.23i along a, 5.7 + 0.32i along b and −2.3 + 0.56i along c. Depending on the polarisation, it reflects 10% along a, 17% along b and 81% along c, a contrast of 71 points.", "Between 0.5 and 5 eV, a small sphere of it in water absorbs with its most prominent peak at 1.86 eV, where its cross-section for each volume is 102 μm² per μm³ and ε is −3.5 + 0.65i for the polarisation that absorbs most. The sphere's plasmon needs ε₁ near −3.5 and a small ε₂.", "From 0.3 eV, the lowest energy that is looked at, to 2.14 eV the crystal is hyperbolic: ε₁ is negative for one polarisation and positive for another, and in both larger in size than ε₂. The loss matters least at 1.23 eV, where ε is 1.3 + 0.40i along a, 5.5 + 0.21i along b and −17 + 2.0i along c. Its upper end is set by the negative ε₁, and just beyond it ε is −0.42 + 0.43i along c."]}, "run_times": {"this_property": ["r²SCAN+rVV10 single point with independent-particle optics (6 atoms, 400 k-points, 53 empty bands, k·p interpolation between the k-points): 56 min on 4 vCPUs (Intel Xeon)."]}}